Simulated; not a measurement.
{"formula": "MnGe", "space_group": "P2_13", "property": "phonon-limited electrical resistivity", "method": {"name": "An attempt at harmonic phonons and their coupling to each spin's electrons by linear response in PBEsol, without spin–orbit coupling, and then at the Boltzmann equation with the spins held as they came out, whose result our own script scales to the converged plasma energies", "program": "dft"}, "notes": ["Magnons and disorder of the spins are left out. They add to the resistivity and mix the two spins' currents, the more so the nearer the ordering temperature is, which isn't calculated here.", "These numbers are for spins that are held in order, which can itself make directions differ. If the real crystal orders only below 300 K, or not at all, then at 300 K its current isn't polarised, and any disordered moments may scatter more than the phonons do.", "It's in PBEsol since the DFT code's linear response in r²SCAN doesn't take magnets.", "The remaining notes are on the crystal's structure and ground state.", "A real form can lie above another if it is made at high pressure or temperature. DFT can also misrank two forms, as r²SCAN puts rutile above anatase, and hcp Co above bcc.", "A non-collinear magnetic order, of which none was calculated, may be lower.", "r²SCAN can give a metal moments that are too large, or that the real one lacks, and can choose the wrong order.", "r²SCAN's large moments on Mn made several metals' volumes over 5% too large in our tests."], "caution": "Some of these results are doubtful; see the notes after them.", "structure": {"cell": {"a": 4.855}, "sites": [["Mn", "4a", 0.3619, 0.3619, 0.3619], ["Ge", "4a", 0.6558, 0.6558, 0.6558]], "relaxed_in": "r²SCAN", "starting_structure": "a calculated one from the Materials Project"}, "values": {"resistivity_300K_microohm_cm": null}, "measured": ["The measured Curie temperature is 170 K, to a helix with a pitch of 29 Å, on a polycrystal (quoted by Martin et al., arXiv:1602.01756, 2016)."], "ground_state": {"method": "r²SCAN", "program": "dft", "energy_above_hull_meV_per_atom": 88, "magnetic_order": "antiferromagnetic"}, "notes_on_the_results": {"notes": ["No value is given. PBEsol loses or turns 58% of its moments, so the response would be of another state than the ground state's. Either state may be the real one.", "It is a semimetal or a poor metal, with a plasma energy of 1.20 eV and 0.86 states per eV per atom in PBEsol for both spins together, whose few or slow carriers depend too much on the functional and the mesh. The run's numbers follow all the same. They may be far off.", "The DFT code relaxed the crystal again in PBEsol, starting from the ground state's magnetic order, where its volume is 12.3% smaller. The moments within its atoms' spheres are 58% below the ground state's. Linear response gave its harmonic phonons and their coupling to each spin's electrons, on a mesh that stands for a supercell 11 Å wide.", "With the spins held as they came out, the Boltzmann equation gives a perfect crystal 550 μΩ cm from phonons at 300 K, as the inverse of its mean conductivity. It is 515 along a, 550 along b and 591 along c. The mean free path, weighted by the current, is 0.743 nm. That is so short that a real crystal's resistivity would begin to saturate.", "Carriers, in PBEsol: those of each spin have a plasma energy of 0.85 eV and 0.43 states per eV per atom, with λ = 0.82 and λ_tr = 0.80. λ_tr counts each collision by how much it turns the current.", "The two spins conduct alike along every direction, so the current isn't polarised.", "By Drude's formula, the resistivity is scaled from the plasma energies on the Fermi surface's mesh to the converged ones. On half as many points along each axis of that mesh, it differs by up to 4%. For a spin that carries much of the current, the density of states on the mesh for the Fermi surface is 5% above the converged one, so λ is probably about as much too high. The phonons' own mesh wasn't refined. At q = (0, 0, 0.5), q = (0, 0.25, −0.25), q = (0.5, 0, 0.5) and q = (0.5, 0.25, −0.25) in the reciprocal axes of the cell that is given, where a distortion would double the magnetic cell, the phonons are merely interpolated, so an instability there could be missed.", "The remaining notes are on the crystal's structure and ground state.", "Another structure of this formula, one built by analogy with a form of NiGe, in space group P6_3/mmc, lies 57 meV per atom below the crystal.", "In its magnetic order, a distortion strains the crystal by up to 1.0% and shifts atoms by up to 0.04 Å, which is averaged out in the structure that is given."], "on_the_method": {"known_error": "It leaves out magnons and disorder of the spins, and in our tests it gave 0.24 to 0.79 times the measured resistivities of seven magnets that are ordered at 300 K, and Fe's current a polarisation of 21%, against 77% measured in a film (arXiv:2412.20531). Those runs had passed the checks that this one failed."}}, "run_times": {"this_property": ["PBEsol single point (16 atoms, 48 k-points, spin-polarised): 19 s on 4 vCPUs (AMD EPYC).", "PBEsol single point (16 atoms, 432 k-points, spin-polarised): 32 s on 16 vCPUs (AMD EPYC).", "PBEsol relaxation (16 atoms, 160 k-points, spin-polarised, 9 steps): 36 s on 16 vCPUs (AMD EPYC).", "PBEsol DFPT electron–phonon coupling with its ground state and Boltzmann resistivity (16 atoms, 216 k-points, 8-point q-mesh, 4,096-point fine k- and q-mesh, spin-polarised): 5.9 h on 60 vCPUs (Intel Xeon).", "Together these used 355 vCPU-hours."]}}